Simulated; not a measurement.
{"subject": "A step of wet etching: the Si–O bond of SiF₃–OSi(OH)₃, attacked in water by H₃O⁺ (hydrolysis), with 6 further water molecules", "context": "The cluster is a free molecule that stands for one site of SiO₂, with no lattice to hold it. The etchant is met in acid baths. Clusters and etchants are crossed systematically, so this needn't be a workable etch, and one step's rate isn't a film's etch rate.", "cluster_smiles": "O[Si](O)(O)[O:2][Si:1](F)(F)F", "etchant_smiles": "[OH3+:3]", "numbered_atoms": "1 is the centre, 2 leaves it, and 3 or an atom like it attacks. Protons on N, O, S and halogens are free to move, so the names are of the starting forms.", "total_charge": 1, "method": {"search": "A learned potential (OrbMol-v2), with a correction for the solvent that we fitted to DFT, searched at random for the complexes, intermediates and saddles, with protons passing directly or by way of the other molecules. It kept only paths on which the named etchant breaks the named bond, though a water may bind the centre too, and which leave the cluster's other bonds whole. So an attack by another of the molecules, on another bond or on a capping group may be faster. Most of that search ran on a quicker network that we taught to copy the potential, which then refined the lowest. All structures are closed shells, so no path by way of radicals, or of the solid's own electrons and holes, was searched.", "structures_and_vibrations": "B3LYP-D4 in PySCF, in a C-PCM continuum of water with SMD's radii (but at least 2 Å for metals), then converged the lowest candidates, followed each saddle downhill to both its ends by relaxations in short steps, and gave the vibrations, by differences of its forces. Its basis is def2-SVP on H to F, and def2-TZVP on heavier atoms without the main groups' f functions, with diffuse functions on N, chalcogens and halogens. Every structure, vibration and energy here is from DFT or beyond. ", "energies": "Final energies are single points by PySCF, in the def2-TZVPD basis with density fitting, in SMD's continuum of water at 25 °C, with SMD18's radii for Br and I and at least 2 Å for each metal. Elements past Kr have def2's scalar-relativistic core potentials, and there is no other relativity, no spin–orbit coupling and no counterpoise correction. The second continuum is C-PCM, with 1.2 times the van der Waals radii (1.32 Å for H, and at least 2.4 Å for metals) and no surface tensions. The values in a vacuum are on the same structures. There most ions with two or more negative charges don't bind their last electrons, which only the basis holds in. CCSD(T) is a composite estimate of its basis limit in a vacuum, with ωB97M-V's solvation energy added: Hartree–Fock in quadruple zeta, MP2's correlation extrapolated from triple and quadruple zeta (both by PySCF), and Psi4's DLPNO-CCSD(T) less its local MP2 in triple zeta, with its normal cut-offs, but for a tight one on pairs and looser ones on triples. The bases are jun-cc-pV(n+d)Z for H, B to F and Al to Cl, cc-pwCVnZ for the d block, and aug-cc-pwCVnZ less its highest diffuse shell for the heavier p block, with core potentials from Cu on. The d block's outer cores and the heavier p block's d shells are correlated, and other cores are frozen. On 14 small reactions of ours, the local approximation was 0.014 eV (0.6% of their mean size) from canonical CCSD(T) on average, and at most 0.04 eV (3%), and bound every complex a little too weakly.", "charges_and_bond_orders": "Charges, Wiberg's bond orders (both in intrinsic atomic orbitals) and frontier levels are ωB97M-V's in SMD. Atoms are numbered by their lines in that point's own structure, and angles are in degrees.", "free_energies": "A free energy adds to each method's energy the zero-point and thermal terms of a rigid rotor and harmonic oscillator, with Grimme's free-rotor entropy for soft modes, at 1 mol/L. Each state is the lowest arrangement that was found for it, with no symmetry number or entropy of conformers, so values are for one bond. Changes of conformer and of hydrogen bonds, the moves of protons away from an intermediate's centre or within the reactants' and products' complexes, and a metal's uptake of water are all taken to be fast.", "barriers_and_rates": "The barrier is the largest rise in free energy along the path, from the separate reactants, their complex, or any intermediate that is reached before that rise's top. B3LYP-D4, with estimated thermal terms, judges which minima off the path are so reached. But where such a minimum seemed deep enough to raise the barrier, and its way in lay within about 30 kJ/mol of that top, ωB97M-V at 25 °C settles it for all methods. Every method's barrier is along the path that is lowest by ωB97M-V, which needn't be its own lowest. Rates are Eyring's, with no tunnelling or recrossing. The continuum is that of pure water at 25 °C at every temperature, which is a rough stand-in for a hot or concentrated bath, and its own entropy is counted in the energy. Bringing molecules together costs a gas's entropy here, so a barrier from the separate reactants probably grows too fast with temperature, by roughly 15 kJ/mol in 100 K, and these rates give no reliable activation energy."}, "known_errors": "These calculations missed their check against measurements, in every method. On 31 measured rates of molecules in water, ωB97M-V's barriers are 13 kJ/mol (17%) off on average, which is over a hundredfold in rate. It orders 49 of 53 clearly different pairs of molecules' rates rightly, but its differences are about as far off as the measured ones are large. Against 19 etch rates of Si, Ge and their compounds, each taken as one site's barrier, it's 27 kJ/mol (30%) off, and orders only 16 of 21 clear pairs rightly, so it doesn't predict selectivities. Its 22 activation energies are 30 kJ/mol (51%) too low on average. No molecule tested an oxidation, fluoride's attack on Si, or any bond of Si or Ge but Si–O, and nothing tested HfO₂, ZrO₂, a low-k film or any III–V compound but AlN. For Si–O bonds, ωB97M-V's barriers are 13 kJ/mol (19%) too high on average for four methylsiloxanes with H₃O⁺ and OH⁻, but 30 (30%) too low against six etch rates of silica. H₃O⁺ has to stay beside the bond, and one of its own few waters attacks, so its barrier is probably higher than in a bath. Water's own path also runs in such a bath, so a barrier above water's doesn't mean that this etchant slows the step. In our own tests, three new searches in place of the one, with an earlier and less thorough way of following them up, moved 102 barriers by 4 kJ/mol (6%) on average, 13 of them by over 10, and by at most 26. Converging and vibrating the structures again in a triple-zeta basis on every atom moved 21 smaller cases' barriers by 1.2 kJ/mol (1.4%) on average, and by at most 4. The forces leave out the grid's response. Adding it, on a finer grid, moved 34 structures' free energies by 0.3 kJ/mol on average (0.4% of a typical barrier), and by at most 3.", "separate_reactants": {"about": "The zero of every level is the cluster alone at 1 mol/L, and the etchant together with its waters at 1 mol/L, each in the continuum. The etchant's waters are arranged as in a further search, for forms with fewer hydrogen bonds, whose softer vibrations lower the free energy. ", "cluster": {"centre": "Si6", "centre's_charge": 2.16, "centre's_neighbours": [{"atoms": "Si6–O5", "group": "O(Si), which leaves", "length_ang": 1.58, "bond_order": 0.79, "charge": -1.03, "hydrogen_bonds_accepted": 0}, {"atoms": "Si6–F7", "group": "F", "length_ang": 1.584, "bond_order": 0.66, "charge": -0.57, "hydrogen_bonds_accepted": 0, "angle_from_the_leaving_atom": 112}, {"atoms": "Si6–F8", "group": "F", "length_ang": 1.582, "bond_order": 0.67, "charge": -0.57, "hydrogen_bonds_accepted": 0, "angle_from_the_leaving_atom": 111}, {"atoms": "Si6–F9", "group": "F", "length_ang": 1.584, "bond_order": 0.66, "charge": -0.57, "hydrogen_bonds_accepted": 0, "angle_from_the_leaving_atom": 112}], "highest_filled_eV": -11.769, "lowest_empty_eV": 0.443, "imaginary_modes_counted_as_real_per_cm": ["36i"]}, "etchant_with_its_waters": {"molecules": "H₃O⁺ + 6 H₂O", "highest_filled_eV": -11.662, "imaginary_modes_counted_as_real_per_cm": ["61i", "9i"]}}, "mechanism": "associative: the centre takes a new group, and the bond breaks afterwards", "lowest_path_found": [{"point": "the reactants' complex", "molecules": "Si₂H₃O₄F₃ + H₃O⁺ + 6 H₂O", "energy_without_thermal_terms_by_ωB97M-V_kJ_per_mol": -66.1, "centre": "Si6", "centre's_charge": 2.12, "centre's_neighbours": [{"atoms": "Si6–O5", "group": "O(Si), which leaves", "length_ang": 1.577, "bond_order": 0.79, "charge": -1.02, "hydrogen_bonds_accepted": 0}, {"atoms": "Si6–F7", "group": "F", "length_ang": 1.595, "bond_order": 0.65, "charge": -0.57, "hydrogen_bonds_accepted": 0, "angle_from_the_leaving_atom": 110}, {"atoms": "Si6–F8", "group": "F", "length_ang": 1.583, "bond_order": 0.66, "charge": -0.56, "hydrogen_bonds_accepted": 0, "angle_from_the_leaving_atom": 114}, {"atoms": "Si6–F9", "group": "F", "length_ang": 1.583, "bond_order": 0.66, "charge": -0.56, "hydrogen_bonds_accepted": 0, "angle_from_the_leaving_atom": 114}]}, {"point": "held point 1", "what": "No lower saddle was found for this part, in which Si6–O10 forms and H27 moves from O10 to O13. In its place this is the structure relaxed with Si6–O10 held apart, from which DFT falls to the bonded side when it's let go.", "force_left_on_that_bond_eV_per_ang": 0.03, "free_energy_at_25_C_kJ_per_mol": {"ωB97M-V": 40.6, "PBE0-D3(BJ)": 35.1, "r²SCAN-D4": 33.0, "LC-ωPBE-D3(BJ)": 42.3, "ωB97M-V in C-PCM": 43.4}, "energy_without_thermal_terms_by_ωB97M-V_kJ_per_mol": -43.0, "centre": "Si6", "centre's_charge": 2.15, "centre's_neighbours": [{"atoms": "Si6–O5", "group": "O(Si), which leaves", "length_ang": 1.582, "bond_order": 0.77, "charge": -1.02, "hydrogen_bonds_accepted": 0}, {"atoms": "Si6–F7", "group": "F", "length_ang": 1.586, "bond_order": 0.66, "charge": -0.57, "hydrogen_bonds_accepted": 0, "angle_from_the_leaving_atom": 111}, {"atoms": "Si6–F8", "group": "F", "length_ang": 1.579, "bond_order": 0.67, "charge": -0.56, "hydrogen_bonds_accepted": 0, "angle_from_the_leaving_atom": 112}, {"atoms": "Si6–F9", "group": "F", "length_ang": 1.58, "bond_order": 0.67, "charge": -0.56, "hydrogen_bonds_accepted": 0, "angle_from_the_leaving_atom": 112}, {"atoms": "Si6–O10", "group": "OH₂", "length_ang": 3.369, "bond_order": 0, "charge": -0.74, "hydrogen_bonds_accepted": 1, "angle_from_the_leaving_atom": 82}]}, {"point": "intermediate 1", "what": "an adduct", "molecules": "Si₂H₄O₅F₃⁻ + 2 H₃O⁺ + 4 H₂O", "free_energy_at_25_C_kJ_per_mol": {"ωB97M-V": 24.0, "PBE0-D3(BJ)": 17.8, "r²SCAN-D4": 11.0, "LC-ωPBE-D3(BJ)": 23.4, "ωB97M-V in C-PCM": 45.2}, "energy_without_thermal_terms_by_ωB97M-V_kJ_per_mol": -79.6, "centre": "Si6", "centre's_charge": 2.01, "centre's_neighbours": [{"atoms": "Si6–O5", "group": "O(Si), which leaves", "length_ang": 1.646, "bond_order": 0.67, "charge": -1.02, "hydrogen_bonds_accepted": 0}, {"atoms": "Si6–F7", "group": "F", "length_ang": 1.629, "bond_order": 0.61, "charge": -0.59, "hydrogen_bonds_accepted": 0, "angle_from_the_leaving_atom": 117}, {"atoms": "Si6–F8", "group": "F", "length_ang": 1.725, "bond_order": 0.47, "charge": -0.6, "hydrogen_bonds_accepted": 1, "angle_from_the_leaving_atom": 91}, {"atoms": "Si6–F9", "group": "F", "length_ang": 1.722, "bond_order": 0.49, "charge": -0.61, "hydrogen_bonds_accepted": 1, "angle_from_the_leaving_atom": 93}, {"atoms": "Si6–O11", "group": "OH", "length_ang": 1.67, "bond_order": 0.7, "charge": -0.88, "hydrogen_bonds_accepted": 1, "angle_from_the_leaving_atom": 122}]}, {"point": "saddle 1", "what": "Between the two ends of its descents, H30 moves from O14 to O5.", "unstable_mode_per_cm": "430i", "that_mode_mostly_changes": ["O14–H30", "O5–H30"], "free_energy_at_25_C_kJ_per_mol": {"ωB97M-V": 49.8, "PBE0-D3(BJ)": 43.7, "r²SCAN-D4": 36.3, "LC-ωPBE-D3(BJ)": 49.5, "ωB97M-V in C-PCM": 63.1}, "energy_without_thermal_terms_by_ωB97M-V_kJ_per_mol": -37.8, "centre": "Si6", "centre's_charge": 2.02, "centre's_neighbours": [{"atoms": "Si6–O5", "group": "OH(Si), which leaves", "length_ang": 1.896, "bond_order": 0.41, "charge": -0.91, "hydrogen_bonds_accepted": 0}, {"atoms": "Si6–F7", "group": "F", "length_ang": 1.635, "bond_order": 0.58, "charge": -0.59, "hydrogen_bonds_accepted": 0, "angle_from_the_leaving_atom": 86}, {"atoms": "Si6–F8", "group": "F", "length_ang": 1.667, "bond_order": 0.55, "charge": -0.63, "hydrogen_bonds_accepted": 0, "angle_from_the_leaving_atom": 174}, {"atoms": "Si6–F9", "group": "F", "length_ang": 1.627, "bond_order": 0.6, "charge": -0.6, "hydrogen_bonds_accepted": 0, "angle_from_the_leaving_atom": 85}, {"atoms": "Si6–O11", "group": "OH", "length_ang": 1.63, "bond_order": 0.78, "charge": -0.93, "hydrogen_bonds_accepted": 0, "angle_from_the_leaving_atom": 93}], "other_changing_bonds": [{"atoms": "O5–H30", "length_ang": 1.166, "bond_order": 0.45}, {"atoms": "O14–H30", "length_ang": 1.259, "bond_order": 0.37}], "other_imaginary_modes_counted_as_real_per_cm": ["21i"]}, {"point": "intermediate 2", "what": "an adduct", "molecules": "Si₂H₅O₅F₃ + H₃O⁺ + 5 H₂O", "free_energy_at_25_C_kJ_per_mol": {"ωB97M-V": 45.3, "PBE0-D3(BJ)": 43.4, "r²SCAN-D4": 35.9, "LC-ωPBE-D3(BJ)": 46.0, "ωB97M-V in C-PCM": 61.9}, "energy_without_thermal_terms_by_ωB97M-V_kJ_per_mol": -48.1, "centre": "Si6", "centre's_charge": 2.04, "centre's_neighbours": [{"atoms": "Si6–O5", "group": "OH(Si), which leaves", "length_ang": 1.855, "bond_order": 0.42, "charge": -0.87, "hydrogen_bonds_accepted": 0}, {"atoms": "Si6–F7", "group": "F", "length_ang": 1.623, "bond_order": 0.6, "charge": -0.58, "hydrogen_bonds_accepted": 0, "angle_from_the_leaving_atom": 87}, {"atoms": "Si6–F8", "group": "F", "length_ang": 1.663, "bond_order": 0.56, "charge": -0.62, "hydrogen_bonds_accepted": 0, "angle_from_the_leaving_atom": 179}, {"atoms": "Si6–F9", "group": "F", "length_ang": 1.619, "bond_order": 0.61, "charge": -0.59, "hydrogen_bonds_accepted": 0, "angle_from_the_leaving_atom": 88}, {"atoms": "Si6–O12", "group": "OH", "length_ang": 1.659, "bond_order": 0.7, "charge": -0.86, "hydrogen_bonds_accepted": 1, "angle_from_the_leaving_atom": 87}]}, {"point": "saddle 2", "what": "Between the two ends of its descents, Si6–O5 breaks.", "unstable_mode_per_cm": "110i", "that_mode_mostly_changes": ["O5–Si6"], "free_energy_at_25_C_kJ_per_mol": {"ωB97M-V": 47.8, "PBE0-D3(BJ)": 45.4, "r²SCAN-D4": 39.5, "LC-ωPBE-D3(BJ)": 52.2, "ωB97M-V in C-PCM": 56.4}, "energy_without_thermal_terms_by_ωB97M-V_kJ_per_mol": -41.7, "centre": "Si6", "centre's_charge": 2.05, "centre's_neighbours": [{"atoms": "Si6–O5", "group": "OH(Si), which leaves", "length_ang": 2.162, "bond_order": 0.26, "charge": -0.88, "hydrogen_bonds_accepted": 0}, {"atoms": "Si6–F7", "group": "F", "length_ang": 1.612, "bond_order": 0.61, "charge": -0.58, "hydrogen_bonds_accepted": 0, "angle_from_the_leaving_atom": 82}, {"atoms": "Si6–F8", "group": "F", "length_ang": 1.634, "bond_order": 0.58, "charge": -0.61, "hydrogen_bonds_accepted": 0, "angle_from_the_leaving_atom": 174}, {"atoms": "Si6–F9", "group": "F", "length_ang": 1.607, "bond_order": 0.62, "charge": -0.58, "hydrogen_bonds_accepted": 0, "angle_from_the_leaving_atom": 80}, {"atoms": "Si6–O11", "group": "OH", "length_ang": 1.607, "bond_order": 0.82, "charge": -0.92, "hydrogen_bonds_accepted": 0, "angle_from_the_leaving_atom": 88}]}, {"point": "the products' complex", "molecules": "SiH₂O₂F₃⁻ + SiH₄O₄ + 2 H₃O⁺ + 3 H₂O", "energy_without_thermal_terms_by_ωB97M-V_kJ_per_mol": -62.3, "centre": "Si6", "centre's_charge": 2.02, "centre's_neighbours": [{"atoms": "Si6–O5", "group": "OH(Si), which leaves", "length_ang": 4.314, "bond_order": 0, "charge": -0.93, "hydrogen_bonds_accepted": 0}, {"atoms": "Si6–F7", "group": "F", "length_ang": 1.703, "bond_order": 0.49, "charge": -0.62, "hydrogen_bonds_accepted": 1}, {"atoms": "Si6–F8", "group": "F", "length_ang": 1.635, "bond_order": 0.6, "charge": -0.6, "hydrogen_bonds_accepted": 0}, {"atoms": "Si6–F9", "group": "F", "length_ang": 1.697, "bond_order": 0.52, "charge": -0.65, "hydrogen_bonds_accepted": 0}, {"atoms": "Si6–O11", "group": "OH", "length_ang": 1.67, "bond_order": 0.68, "charge": -0.85, "hydrogen_bonds_accepted": 1}, {"atoms": "Si6–O12", "group": "OH", "length_ang": 1.686, "bond_order": 0.65, "charge": -0.85, "hydrogen_bonds_accepted": 1}]}], "barrier": {"range_over_the_methods_kJ_per_mol": 23.6, "that_range_as_percent_of_ωB97M-V's_barrier": 47, "by_ωB97M-V_it_runs": "from the separate reactants to saddle 1", "its_parts_by_ωB97M-V_kJ_per_mol": {"energy_in_a_vacuum": 52.1, "the_continuum": -89.9, "zero_point_energy": 13.5, "thermal_enthalpy": -11.4, "minus_T_times_entropy": 85.5}, "the_same_rise_by_the_structures'_B3LYP-D4_kJ_per_mol": 34.8}, "rates": [{"celsius": 25, "barrier_by_ωB97M-V_kJ_per_mol": 49.8, "log10_of_the_rate_per_second_with_1_mol_per_L_of_etchant": {"ωB97M-V": 4.1, "PBE0-D3(BJ)": 4.8, "r²SCAN-D4": 5.9, "LC-ωPBE-D3(BJ)": 3.6, "ωB97M-V in C-PCM": 1.7}, "log10_of_the_dilute_rate_constant_from_the_separate_reactants_by_ωB97M-V_L_per_mol_s": 4.1}, {"celsius": 80, "barrier_by_ωB97M-V_kJ_per_mol": 64.7, "log10_of_the_rate_per_second_with_1_mol_per_L_of_etchant": {"ωB97M-V": 3.3, "PBE0-D3(BJ)": 4.0, "r²SCAN-D4": 4.9, "LC-ωPBE-D3(BJ)": 3.0, "ωB97M-V in C-PCM": 1.3}}, {"celsius": 160, "barrier_by_ωB97M-V_kJ_per_mol": 86.4, "log10_of_the_rate_per_second_with_1_mol_per_L_of_etchant": {"ωB97M-V": 2.5, "PBE0-D3(BJ)": 3.3, "r²SCAN-D4": 4.0, "LC-ωPBE-D3(BJ)": 2.4, "ωB97M-V in C-PCM": 0.9}}], "other_minima": [{"point": "intermediate 3", "what": "an adduct", "molecules": "Si₂H₇O₆F₃ + H₃O⁺ + 4 H₂O", "free_energy_at_25_C_kJ_per_mol": {"ωB97M-V": 27.7, "PBE0-D3(BJ)": 33.0, "r²SCAN-D4": 21.2, "LC-ωPBE-D3(BJ)": 29.7, "ωB97M-V in C-PCM": 41.3}, "energy_without_thermal_terms_by_ωB97M-V_kJ_per_mol": -80.1, "centre": "Si6", "centre's_charge": 1.97, "centre's_neighbours": [{"atoms": "Si6–O5", "group": "O(Si), which leaves", "length_ang": 1.684, "bond_order": 0.59, "charge": -1.03, "hydrogen_bonds_accepted": 0}, {"atoms": "Si6–F7", "group": "F", "length_ang": 1.708, "bond_order": 0.5, "charge": -0.59, "hydrogen_bonds_accepted": 1, "angle_from_the_leaving_atom": 95}, {"atoms": "Si6–F8", "group": "F", "length_ang": 1.675, "bond_order": 0.53, "charge": -0.63, "hydrogen_bonds_accepted": 0, "angle_from_the_leaving_atom": 169}, {"atoms": "Si6–F9", "group": "F", "length_ang": 1.668, "bond_order": 0.55, "charge": -0.63, "hydrogen_bonds_accepted": 0, "angle_from_the_leaving_atom": 96}, {"atoms": "Si6–O13", "group": "OH₂", "length_ang": 1.904, "bond_order": 0.39, "charge": -0.69, "hydrogen_bonds_accepted": 0, "angle_from_the_leaving_atom": 86}, {"atoms": "Si6–O16", "group": "OH₂", "length_ang": 1.867, "bond_order": 0.41, "charge": -0.7, "hydrogen_bonds_accepted": 0, "angle_from_the_leaving_atom": 87}]}], "net_reaction": {"about": "That bond's reaction with the neutral reagent, between separate molecules in the continuum with no explicit water, each at 1 mol/L but for water, which is pure. Against eight measured equilibria, ωB97M-V's net reactions are 28 kJ/mol (109%) too favourable for the four in which HF replaces a borate's OH, and 6 (47%) off on average for the rest.", "smiles": "O + O[Si](O)(O)O[Si](F)(F)F >> O[Si](F)(F)F + O[Si](O)(O)O", "free_energy_at_25_C_kJ_per_mol": {"ωB97M-V": -0.7, "PBE0-D3(BJ)": -0.2, "r²SCAN-D4": -0.9, "LC-ωPBE-D3(BJ)": 1.0, "CCSD(T)": 1.4, "ωB97M-V in C-PCM": 0.6}, "energy_without_thermal_terms_by_ωB97M-V_kJ_per_mol": 16.5}, "other_saddles_or_held_points": {"about": "These are the structures' own B3LYP-D4 energies, with no thermal terms, above the reactants' complex. None is on the paths above.", "list": [{"between": ["intermediate 1", "an adduct"], "is_a_saddle": true, "energy_kJ_per_mol": -7.4, "changing_bonds_ang": ["O–H 1.21", "O–H 1.20"]}, {"between": ["the reactants' complex", "an adduct"], "is_a_saddle": true, "energy_kJ_per_mol": 5.3, "changing_bonds_ang": ["Si–O 2.27"]}, {"between": ["intermediate 3", "an adduct"], "is_a_saddle": true, "energy_kJ_per_mol": 26.2, "changing_bonds_ang": ["O–H 1.15", "O–H 1.28"]}, {"between": ["intermediate 3", "an adduct"], "is_a_saddle": true, "energy_kJ_per_mol": 26.7, "changing_bonds_ang": ["Si–O 2.92"]}, {"between": ["intermediate 3", "an adduct"], "is_a_saddle": true, "energy_kJ_per_mol": 32.0, "changing_bonds_ang": ["O–H 1.12", "O–H 1.25", "O–H 1.17", "O–H 1.32"]}, {"between": ["the products' complex", "an adduct"], "is_a_saddle": true, "energy_kJ_per_mol": 34.7, "changing_bonds_ang": ["O–Si 2.60"]}, {"between": ["the products' complex", "an adduct"], "is_a_saddle": true, "energy_kJ_per_mol": 44.0, "changing_bonds_ang": ["O–Si 2.94", "O–H 1.09", "O–H 1.36"]}]}, "starts_in_the_search": 9071, "series": ["Si–OSi(OH)₃, with OH or F on the centre, in which what changes is the number of F groups on the centre", "SiF–OSi(OH)₃, with F or OSi(OH)₃ on the centre, in which what changes is the number of OSi(OH)₃ groups on the centre", "SiF₃ bound to another Si through O, in which what changes is the group that leaves", "SiF₃ bound to a glass's dopant through O, in which what changes is the group that leaves", "MF₃–OM(OH)₃, in which what changes is the element M", "MF₃–OSi(OH)₃, in which what changes is the element M", "SiF₃–OSi(OH)₃ with each etchant"], "structures_ang": {"the separate cluster": ["O -0.281 1.280 1.276", "Si -0.908 -0.029 0.536", "O -2.305 0.234 -0.246", "O -1.263 -1.268 1.523", "O 0.275 -0.456 -0.522", "Si 1.671 -0.263 -1.237", "F 1.926 1.240 -1.670", "F 1.758 -1.148 -2.545", "F 2.882 -0.685 -0.307", "H -0.795 1.749 1.951", "H -2.367 0.950 -0.896", "H -0.592 -1.604 2.136"], "the reactants' complex": ["O 1.809 0.578 -2.386", "Si 0.474 -0.309 -2.150", "O -0.863 0.568 -1.871", "O 0.094 -1.192 -3.465", "O 0.737 -1.299 -0.860", "Si 1.468 -2.384 0.021", "F 2.933 -2.642 -0.556", "F 0.778 -3.809 0.001", "F 1.709 -1.944 1.522", "O -1.115 -2.013 1.271", "O -0.708 2.620 -0.208", "O 3.463 0.789 -0.263", "O -2.831 -0.604 -0.325", "O 1.291 1.513 1.349", "O -2.555 1.443 1.455", "O -0.529 0.165 2.477", "H 2.463 0.671 -1.645", "H -0.794 1.391 -1.308", "H 0.746 -1.807 -3.832", "H 0.732 2.010 0.710", "H -1.539 -2.690 1.820", "H 0.281 0.623 2.013", "H -1.454 2.421 0.406", "H -0.836 3.531 -0.516", "H 4.051 0.032 -0.112", "H -2.230 -0.235 -1.013", "H -1.815 -1.668 0.663", "H -3.619 -0.923 -0.791", "H 2.042 1.148 0.832", "H 4.050 1.562 -0.287", "H -3.322 1.760 1.954", "H -2.877 0.735 0.841", "H -1.339 0.713 2.209", "H -0.695 -0.753 2.043"], "held point 1": ["O 2.832 0.404 -2.536", "Si 1.386 0.106 -1.870", "O 0.851 1.516 -1.227", "O 0.329 -0.604 -2.882", "O 1.459 -0.913 -0.600", "Si 2.129 -1.960 0.379", "F 3.511 -2.476 -0.203", "F 1.226 -3.239 0.585", "F 2.450 -1.334 1.795", "O -0.638 -1.310 2.187", "O -1.144 -2.784 -1.901", "O -1.923 1.487 -0.567", "O -2.255 -1.213 0.090", "O 1.680 2.019 1.442", "O -2.303 2.326 1.988", "O -0.241 1.086 2.882", "H 3.240 -0.224 -3.151", "H 0.997 2.346 -1.711", "H 0.095 -0.203 -3.733", "H 1.421 1.877 0.507", "H -1.057 -1.851 2.874", "H 0.549 1.428 2.330", "H -0.643 -2.088 -2.375", "H -1.781 -3.122 -2.549", "H -0.980 1.592 -0.813", "H -2.171 -0.287 -0.229", "H -1.267 -1.316 1.405", "H -1.899 -1.779 -0.636", "H 2.512 1.533 1.553", "H -2.429 1.861 -1.304", "H -2.237 3.291 2.061", "H -2.229 2.124 1.020", "H -1.064 1.616 2.572", "H -0.406 0.092 2.618"], "intermediate 1": ["O -1.755 -0.650 -0.263", "Si -1.287 -0.280 1.270", "O -1.399 -1.645 2.152", "O -2.207 0.943 1.875", "O 0.215 0.278 1.307", "Si 1.850 0.118 1.205", "F 2.712 0.599 2.501", "F 1.987 1.717 0.571", "F 1.816 -1.478 1.850", "O 1.165 -0.500 -2.490", "O 2.608 -0.430 -0.179", "O -0.275 -2.426 -1.531", "O 1.075 -3.583 0.275", "O 0.075 3.019 -0.586", "O -1.624 3.536 1.207", "O -0.941 1.173 -2.074", "H -1.635 0.061 -0.949", "H -2.228 -2.146 2.172", "H -3.163 0.815 1.970", "H 0.541 -4.237 0.754", "H 1.692 -0.584 -3.300", "H 2.839 -1.371 -0.161", "H -0.173 0.627 -2.384", "H 0.280 -2.920 -0.801", "H 0.339 -1.757 -1.995", "H -0.940 -1.848 -1.041", "H 1.317 -2.900 0.938", "H 0.829 2.541 -0.136", "H -0.359 2.338 -1.212", "H -0.619 3.263 0.157", "H -1.870 2.643 1.549", "H -1.229 4.008 1.958", "H 1.800 -0.360 -1.744", "H -1.436 1.438 -2.866"], "saddle 1": ["O 0.143 -3.090 -1.360", "Si 0.359 -1.485 -1.241", "O -1.093 -0.743 -1.274", "O 1.168 -0.824 -2.500", "O 1.137 -1.130 0.178", "Si 1.636 -2.200 1.661", "F 2.213 -3.266 0.564", "F 2.233 -3.123 2.914", "F 2.603 -0.953 2.060", "O -1.233 1.824 -1.812", "O 0.102 -2.295 2.202", "O 0.850 1.847 -3.254", "O -0.507 2.637 0.531", "O 1.738 1.212 0.342", "O -2.169 1.475 2.322", "O -2.068 -0.989 1.139", "H 0.844 -3.686 -1.050", "H -1.605 -0.823 -0.413", "H 2.031 -1.185 -2.758", "H -1.123 2.283 1.226", "H -1.271 0.829 -1.646", "H -0.984 2.230 -0.909", "H -2.887 -1.484 1.299", "H -0.413 1.940 -2.439", "H 0.687 1.945 -4.206", "H 1.067 0.896 -3.117", "H -0.426 3.591 0.688", "H 2.315 1.361 1.109", "H 0.924 1.780 0.476", "H 1.427 -0.006 0.289", "H -3.051 1.880 2.375", "H -1.840 1.466 3.236", "H -0.632 -1.795 1.775", "H -2.176 -0.116 1.592"], "intermediate 2": ["O 1.261 2.363 -0.665", "Si 0.608 0.881 -0.879", "O -0.068 0.779 -2.330", "O 1.778 -0.227 -0.665", "O -0.506 0.578 0.350", "Si -2.189 1.277 0.695", "F -1.915 2.300 -0.536", "F -3.696 1.926 0.972", "F -1.638 1.732 2.148", "O 2.949 2.593 1.623", "O 0.701 -2.791 -0.345", "O -2.762 -0.266 0.494", "O 2.938 -0.103 1.731", "O -1.742 -2.286 -0.806", "O -1.622 -1.269 -3.206", "O 0.360 -0.805 2.227", "H 0.721 3.155 -0.810", "H -0.625 0.021 -2.636", "H 2.317 -0.217 0.177", "H 3.790 -0.514 1.942", "H 2.465 3.032 2.340", "H -2.081 -1.521 -0.239", "H 2.355 2.648 0.845", "H 1.027 -3.426 -1.002", "H -1.749 -1.951 -1.761", "H -3.718 -0.381 0.613", "H -0.749 -2.494 -0.577", "H 3.054 0.880 1.822", "H 1.190 -1.954 -0.519", "H -0.145 -0.030 1.159", "H -2.469 -0.985 -3.589", "H -1.207 -1.834 -3.879", "H 0.028 -0.469 3.075", "H 1.337 -0.642 2.235"], "saddle 2": ["O 0.153 -3.084 -1.408", "Si 0.357 -1.477 -1.302", "O -1.099 -0.738 -1.304", "O 1.129 -0.821 -2.587", "O 1.164 -1.150 0.100", "Si 1.670 -2.363 1.817", "F 2.119 -3.395 0.663", "F 2.212 -3.272 3.062", "F 2.684 -1.138 2.048", "O -1.240 1.838 -1.829", "O 0.133 -2.266 2.274", "O 0.864 1.877 -3.247", "O -0.597 2.721 0.496", "O 1.766 1.321 0.376", "O -2.182 1.476 2.316", "O -1.969 -0.989 1.161", "H 0.838 -3.677 -1.059", "H -1.578 -0.816 -0.425", "H 1.977 -1.195 -2.875", "H -1.192 2.343 1.195", "H -1.276 0.844 -1.663", "H -1.016 2.256 -0.920", "H -2.769 -1.507 1.339", "H -0.412 1.959 -2.441", "H 0.715 2.007 -4.197", "H 1.066 0.919 -3.137", "H -0.586 3.682 0.629", "H 2.302 1.484 1.167", "H 0.955 1.875 0.484", "H 1.415 -0.163 0.251", "H -3.086 1.825 2.381", "H -1.839 1.495 3.225", "H -0.575 -1.755 1.805", "H -2.102 -0.113 1.605"], "the products' complex": ["O -1.276 1.540 0.296", "Si 0.044 2.503 0.166", "O 0.496 2.356 -1.418", "O -0.315 4.037 0.587", "O 1.221 2.053 1.180", "Si 1.232 -2.239 0.738", "F -0.220 -2.640 -0.056", "F 1.699 -3.801 0.625", "F 2.677 -1.868 1.547", "O -1.837 -0.428 1.907", "O 1.600 -1.190 -0.508", "O 0.332 -1.755 2.079", "O 3.360 0.791 0.062", "O 0.239 -0.126 -2.326", "O -2.264 0.005 -1.681", "O -2.824 -1.981 0.088", "H -1.686 1.115 -0.504", "H 1.181 2.937 -1.784", "H -1.125 4.443 0.242", "H 4.111 0.587 0.642", "H -2.383 -1.008 1.276", "H -1.598 0.400 1.373", "H 2.344 -0.560 -0.340", "H 0.758 -0.648 -1.580", "H -0.958 -0.953 2.028", "H 2.009 1.574 0.819", "H -2.917 0.246 -2.357", "H 3.733 1.300 -0.676", "H 0.429 0.840 -2.135", "H -0.758 -0.213 -2.148", "H -2.640 -0.749 -1.164", "H 0.869 -1.455 2.830", "H -3.544 -2.622 0.194", "H -1.989 -2.489 0.000"], "intermediate 3": ["O -1.785 0.191 1.366", "Si -1.271 0.340 -0.192", "O -2.540 0.205 -1.233", "O -0.555 1.806 -0.286", "O -0.226 -0.761 -0.665", "Si 0.615 -2.214 -0.539", "F 1.133 -1.946 1.066", "F 1.617 -3.550 -0.673", "F -0.688 -3.127 -0.036", "O 2.122 1.300 -0.362", "O 2.002 0.322 2.051", "O 0.005 1.348 3.127", "O 2.128 -1.237 -1.157", "O -0.617 3.642 1.690", "O -2.114 -1.727 -3.144", "O 0.192 -2.517 -2.332", "H -2.347 -0.559 1.614", "H -3.292 0.813 -1.173", "H -0.667 2.494 0.419", "H 2.731 1.974 -0.702", "H 1.200 1.647 -0.461", "H 2.154 0.808 1.177", "H 1.703 -0.586 1.775", "H -0.112 2.259 2.769", "H -0.717 0.847 2.683", "H 1.167 0.788 2.534", "H 2.995 -1.634 -0.971", "H 2.169 -0.265 -0.915", "H 0.006 4.373 1.545", "H -1.459 4.065 1.923", "H -2.780 -2.429 -3.075", "H -2.398 -1.031 -2.506", "H 0.365 -3.414 -2.660", "H -0.736 -2.224 -2.657"]}, "run_times": ["search by a learned potential (OrbMol-v2) plus a model of solvation (34 atoms): 947 s on 32 vCPUs (AMD EPYC).", "convergence of saddles, with the descents to their ends, by B3LYP-D4 in C-PCM water, in PySCF, 11 runs (34 atoms): 420 to 1,633 s each on 16 vCPUs (AMD EPYC, Intel Xeon).", "relaxation of the lowest candidates by B3LYP-D4 in C-PCM water, in PySCF, 8 runs (34 atoms): 59 to 809 s each on 16 vCPUs (AMD EPYC, Intel Xeon).", "vibrations by B3LYP-D4 in C-PCM water, in PySCF, 8 runs (34 atoms): 1,334 to 1,812 s each on 32 vCPUs (AMD EPYC, Intel Xeon).", "def2-TZVPD single points in PySCF, in four functionals in SMD water, and in ωB97M-V also in C-PCM and a vacuum, 17 runs (34 atoms): 780 to 1,573 s each on 8 vCPUs (AMD EPYC, Intel Xeon).", "search by a learned potential (OrbMol-v2) plus a model of solvation, 2 runs (12 to 22 atoms): 83 to 898 s each on 16 vCPUs (AMD EPYC, Intel Xeon).", "relaxation of the lowest candidates by B3LYP-D4 in C-PCM water, in PySCF, 5 runs (3 to 22 atoms): 16 to 435 s each on 4 vCPUs (AMD EPYC).", "vibrations by B3LYP-D4 in C-PCM water, in PySCF, 2 runs (12 to 22 atoms): 113 to 265 s each on 16 vCPUs (AMD EPYC).", "search by a learned potential (OrbMol-v2) plus a model of solvation, 3 runs (3 to 9 atoms): 10 to 208 s each on 4 vCPUs (AMD EPYC).", "vibrations by B3LYP-D4 in C-PCM water, in PySCF, 3 runs (3 to 9 atoms): 7 to 62 s each on 4 vCPUs (AMD EPYC).", "def2-TZVPD single points in PySCF, in four functionals in SMD water, and in ωB97M-V also in C-PCM and a vacuum, 5 runs (3 to 22 atoms): 18 to 389 s each on 4 vCPUs (AMD EPYC, Intel Xeon)."]}